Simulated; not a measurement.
{"formula": "Ti4CrAl3", "space_group": "P4/mmm", "property": "magnetocrystalline anisotropy and orbital moments", "method": {"name": "r²SCAN with spin–orbit coupling, in the projected form, by second variation, summed by tetrahedra", "program": "dft", "known_error": "On 20 ferromagnetic metals in our tests, given their measured structures and orders, it had the measured easy direction for 16 and the anisotropy constant within a factor of two for 10, but another order can reverse its sign. r²SCAN has no unique form for spins that can tilt. On 60 random magnets with small cells, in the DFT code but with smearing, older PAW data and coarser k-meshes, the spin–orbit part in its multicollinear form, which we trust less, differed from the projected form's by a median of 21%, and had the other sign for 6. In the projected form, second variation came within 10% of self-consistent runs for 56 of the 58 of those that had both."}, "notes": ["The anisotropy is for 0 K, and includes the dipolar energy. We haven't tested the orbital moments against measurements.", "An element's sites are numbered as they come in the structure.", "The remaining notes are on the crystal's structure and ground state.", "r²SCAN puts the magnetic metals Cr, Fe and Co too low in energy beside many of their compounds, so one that has been made can seem unstable, most of all where that element is among its competing phases.", "r²SCAN can give a metal moments that are too large, or that the real one lacks, and can choose the wrong order."], "structure": {"cell": {"a": 3.074, "c": 13.191}, "sites": [["Ti", "2g", 0, 0, 0.1047], ["Ti", "2g", 0, 0, 0.3677], ["Cr", "1c", 0.5, 0.5, 0], ["Al", "1d", 0.5, 0.5, 0.5], ["Al", "2h", 0.5, 0.5, 0.2359]], "relaxed_in": "r²SCAN", "starting_structure": "a calculated one from the Alexandria database"}, "values": {"anisotropy_constant_MJ_per_m3": -0.0088, "anisotropy_energy_meV_per_magnetic_atom": -0.0068, "easy_plane_at_right_angles_to": "c", "direction_is_clear_of_the_k_point_error": true, "orbital_moments_μB": {"spins along c": {"Ti1": -0.004, "Ti2": -0.003, "Cr": -0.003}, "spins along a": {"Ti1": -0.005, "Ti2": -0.003, "Cr": -0.003}}}, "ground_state": {"method": "r²SCAN", "program": "dft", "energy_above_hull_meV_per_atom": 71, "magnetic_order": "ferrimagnetic"}, "notes_on_the_results": {"notes": ["Spin–orbit coupling is added to the collinear state by second variation. In r²SCAN the spin moments within atomic spheres are Ti1 0.36, Ti2 0.10, Cr −0.88 μB. The magnetic atoms are taken to be those of Cr.", "The spins lie in the plane at right angles to c. Along c they cost 0.0068 meV per magnetic atom more, so K = −0.0088 MJ/m³, to within about 0.0015 from the k-points and how they are summed.", "In meV per magnetic atom, the energy along a less that along c is made of −0.0071 from spin–orbit coupling in second variation with smearing, +0.0017 from removing the smearing and −0.0014 from the dipolar fields between the atoms (without a sample's shape). Half the change in each element's spin–orbit energy is Ti −0.0057, Cr −0.0013, Al +0.0000. That splits what two elements cause together equally between them, and would add up to the first part if second order were exact.", "Orbital moments are means over a site's atoms, projected on orthogonalised (Löwdin) atomic orbitals, in second variation, and positive where parallel to the atom's spin.", "The dipolar part is summed over the spin density of the run without spin–orbit coupling. It leaves out each atom's field on itself, taking an atom to be all the points that lie nearest to it. With touching spheres as the atoms, it would be −0.0009 meV per magnetic atom, in place of −0.0014.", "In its projected form, r²SCAN sees the spin density only along the direction that is being tested, so a tilt of the spins away from that direction has no exchange field.", "The finest k-mesh has 2,304 points. The directions' energies are summed on it by tetrahedra, which have no smearing but converge more slowly with the k-mesh. The density, the spin and orbital moments and the elements' shares have a Gaussian smearing of 0.1 eV. The PAW data and the cutoff, of 528 eV, are the defaults of the DFT code."]}, "run_times": {"this_property": ["r²SCAN single point (8 atoms, 288 k-points, spin-polarised): 32 s on 4 vCPUs (Intel Xeon).", "NumPy and SciPy, dipolar sum over the spin density: 7 s on 4 vCPUs (Intel Xeon).", "r²SCAN single point with force-theorem magnetic anisotropy, continued from the converged state (8 atoms, 288 k-points, 2,304-point k-mesh for the non-self-consistent bands, spin-polarised): 3.8 min on 4 vCPUs (Intel Xeon).", "Together these used 18 vCPU-minutes."]}}